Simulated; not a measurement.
{"formula": "Y2NiPd3Al4", "space_group": "P-4m2", "property": "plasma frequency and Fermi velocity", "method": {"name": "r²SCAN", "program": "The DFT code and BoltzTraP2 26.3.1", "known_error": "In our tests on 28 metals, its plasma frequencies missed the measured ones by 13% in the median and were mostly too high, most of all in the magnets Fe and FeSn, at 1.7 and 2.6 times the measured."}, "notes": ["BoltzTraP2 interpolated the bands from 720 irreducible k-points. The sums over the Fermi surface are at 300 K, without spin–orbit coupling. The plasma frequency is Drude's, unscreened. All electrons are taken to have one mean free path λ, which isn't calculated. Correlations that make electrons heavier are left out."], "structure": {"cell": {"a": 4.237, "c": 9.997}, "sites": [["Y", "2g", 0, 0.5, 0.2407], ["Ni", "1a", 0, 0, 0], ["Pd", "1b", 0.5, 0.5, 0], ["Pd", "2g", 0, 0.5, 0.636], ["Al", "1c", 0.5, 0.5, 0.5], ["Al", "1d", 0, 0, 0.5], ["Al", "2g", 0, 0.5, 0.8812]], "relaxed_in": "r²SCAN", "starting_structure": "a calculated one from the Alexandria database"}, "values": {"plasma_frequency_eV": 5.02, "rms_fermi_velocity_1e5_m_per_s": 5.11, "resistivity_times_mean_free_path_1e-16_ohm_m2": 10.7, "lowest_plasma_frequency_eV": 3.96, "highest_plasma_frequency_eV": 5.47, "resistivity_times_mean_free_path_along_best_axis_1e-16_ohm_m2": 8.66, "resistivity_times_mean_free_path_along_worst_axis_1e-16_ohm_m2": 20.1}, "ground_state": {"method": "r²SCAN", "program": "dft", "energy_above_hull_meV_per_atom": 69, "magnetic_order": "none"}, "notes_on_the_results": {"notes": ["The plasma frequency is 5.47 eV in the ab plane and 3.96 along c, with a root mean square of 5.02. On their own k-mesh, these sums have 0.66 states per eV and atom at the Fermi level.", "The resistivity times λ is 8.66 × 10⁻¹⁶ Ω m² in the ab plane and 20.1 along c, with a harmonic mean of 10.7."]}, "run_times": {"this_property": ["r²SCAN single point with band energies (10 atoms, 256 k-points, bands at 50 k-points): 24 s on 4 vCPUs (Intel Xeon).", "r²SCAN single point with band energies, 6 runs (10 atoms, 256 k-points): from 11 s to 22 s (both of those: bands at 320 k-points) on 16 vCPUs, summing to 1.8 min.", "BoltzTraP2, band interpolation and Boltzmann transport, 4 runs (10 atoms, 10 bands): from 6 s (126 irreducible k-points) to 9 s (720 irreducible k-points) on 4 vCPUs (Intel Xeon), summing to 29 s.", "Together these used 33 vCPU-minutes."]}}